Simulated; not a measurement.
{"formula": "LuBr3", "space_group": "R-3", "property": "relaxed structure and formation energy", "method": {"name": "r²SCAN+rVV10", "program": "dft", "known_error": "On layered crystals in our tests, it missed measured formation enthalpies by 0.08 eV per atom and volumes by 1.9% on average. Its competing phases and elements may have used any of our builds. Put on one zero, their energies agreed within 0.13 meV per atom in nine of ten, but about one magnetic run in fifty ended in another state."}, "notes": ["A learned potential took the relaxation's first steps, and DFT finished it. No distortion of lower symmetry was looked for, except any that an order of spins or orbitals brings, so the crystal may be unstable against one.", "The hull is built from a list of measured and predicted phases of these elements, in the same method. Most of those were relaxed by a learned potential and then loosely by DFT, which in a few left the potential's cell as it was.", "The formation energy is relative to hcp Lu (ferromagnetic in r²SCAN+rVV10, unlike the real metal; the moments lower that metal by about 25 meV per Lu atom) and solid Br₂.", "The gap of a halide in r²SCAN+rVV10 is typically 25 to 35% too narrow, by our tests."], "caution": "Some of these results are doubtful; see the notes after them.", "structure": {"cell": {"a": 6.89, "c": 18.944}, "sites": [["Lu", "6c", 0, 0, 0.1664], ["Br", "18f", 0.0008, 0.3493, 0.4172]], "relaxed_in": "r²SCAN+rVV10", "before_relaxation": {"source": "a calculated one from the Alexandria database", "space_group": "R-3", "cell": {"a": 7.063, "c": 21.146}, "sites": [["Lu", "6c", 0, 0, 0.1667], ["Br", "18f", 0.0001, 0.3638, 0.4248]]}}, "values": {"formation_energy_eV_per_atom": -2.063, "energy_above_hull_meV_per_atom": 0, "cohesive_energy_eV_per_atom": 4.32, "band_gap_eV": 4.44, "gap_is_direct": false, "least_direct_gap_eV": 4.68, "density_g_per_cm3": 5.31, "volume_Å3_per_atom": 32.45, "magnetic_order": "none", "dimensions_of_bonding": 2, "is_polar": false, "nearest_neighbours_Å": {"Lu–Br": 2.74}, "neighbours": {"Lu": "6 Br at 2.74 Å [LuBr₆ octahedron]", "Br": "2 Lu at 2.74 Å (93° apart)"}, "shortest_distances_of_other_pairs_Å": {"Lu–Lu": 3.98}, "lowest_mixture_of_other_formulas": [{"formula": "Lu2Br5", "space_group": "P2_1/m", "share_of_atoms": 0.875, "formation_energy_eV_per_atom": -1.907, "structure_is_by_analogy": true}, {"formula": "Br2", "share_of_atoms": 0.125}], "energy_above_that_mixture_meV_per_atom": -395}, "measured": ["Measured: density 5.17 g/cm³ (given as specific gravity).", "Measured: density 5.17 g/cm³ (rhombohedral)."], "notes_on_the_results": {"notes": ["Through its 6 Br, Lu shares edges with 3 Lu.", "The strongest bonds, judged by their lengths, form layers, and the shortest contact between those is Br–Br at 3.89 Å.", "Another structure of this formula, one built by analogy with a form of YBr₃, in space group C2/m, lies 1 meV per atom above the crystal, which counts as a tie, and has nearly the same volume.", "No moments survive from a start with parallel spins.", "The band gap is indirect, from Γ to the zone-boundary point k = (0, 0.5, 1). The least direct gap lies at the zone-boundary point k = (0, 0.5, 1). Here k is in the reciprocal axes of the conventional cell."]}, "run_times": {"relaxation_and_ground_state": ["The learned potential PET-MAD, first guess at the structure, which DFT may not use (8 atoms): 13 s on 4 vCPUs (AMD EPYC).", "r²SCAN+rVV10 single point (8 atoms, 50 k-points, spin-polarised): 11 s on 4 vCPUs (AMD EPYC).", "r²SCAN+rVV10 relaxation (8 atoms, 50 k-points, 6 steps): 16 s on 4 vCPUs (AMD EPYC).", "r²SCAN+rVV10 relaxation (8 atoms, 196 k-points, 2 steps): 6 s on 16 vCPUs (AMD EPYC).", "r²SCAN+rVV10 single point with band energies, 2 runs (8 atoms, 50 k-points): 8 s (bands at 18 k-points) and 14 s (bands at 41 k-points) on 4 vCPUs (Intel Xeon).", "Together these used 5.7 vCPU-minutes."]}}